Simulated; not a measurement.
{"formula": "ZnV3O8", "space_group": "Cm", "property": "infrared spectrum", "method": {"name": "r²SCAN+U (U = 1 eV on V), from the harmonic vibrations at Γ and the Born charges, with those charges from Berry phases, and with the electronic permittivity in HSE06", "program": "dft", "known_error": "In our tests of r²SCAN on 200 measured infrared and Raman lines of 41 crystals, half of the frequencies were within 1.6% and nine in ten within 7%, soft ones worst, but no intensity was compared with a measurement; none of those tests was on a magnet."}, "notes": ["In our tests HSE06's electronic permittivity was 5% below the measured one in MnO, and 7 to 25% below PBEsol+U's in four oxides.", "By symmetry, the optical modes are 22A′ + 11A″, seen in both Raman and infrared spectra.", "Only a few kinds of bond are examined in naming a mode's motion, so it may also stretch others.", "The lines are at their harmonic, transverse frequencies, and a negative one is imaginary. Stability away from Γ wasn't calculated. Intensities are areas, averaged over directions and for a mole of the formula as it's written. A relative one has the largest as 100. Brackets give the direction of the field that is absorbed. Only the main shares of the kinetic energy are given.", "The remaining notes are on the crystal's structure and ground state.", "r²SCAN+U can choose the wrong magnetic order, or give one to a crystal that really has none.", "A U can give moments to a compound with one d electron that really has none, as it does the metal SrVO₃, and VO₂, whose ions really pair."], "caution": "Some of these results are doubtful; see the notes after them.", "values": {"infrared_active_lines": 33, "strongest_line_cm-1": null, "as_calculated_for_the_unstable_structure": {"strongest_line_cm-1": null, "its_intensity_km_per_mol": null, "total_intensity_km_per_mol": 23618, "highest_polar_longitudinal_frequency_cm-1": 1048, "lines": [{"frequency_cm-1": -311, "symmetry": "A″ (∥ b)", "relative_intensity": 100, "raman_active": true, "kinetic_energy": "V 67%, O 33%", "motion": "stretches V–O"}, {"frequency_cm-1": 124, "symmetry": "A″ (∥ b)", "relative_intensity": 1, "raman_active": true, "kinetic_energy": "V 42%, Zn 37%, O 21%"}, {"frequency_cm-1": 126, "symmetry": "A′ (⊥ b)", "relative_intensity": 3, "raman_active": true, "kinetic_energy": "Zn 36%, O 33%, V 31%"}, {"frequency_cm-1": 131, "symmetry": "A′ (⊥ b)", "relative_intensity": 2, "raman_active": true, "kinetic_energy": "V 60%, Zn 23%, O 17%"}, {"frequency_cm-1": 163, "symmetry": "A′ (⊥ b)", "relative_intensity": 3, "raman_active": true, "kinetic_energy": "O 79%"}, {"frequency_cm-1": 194, "symmetry": "A″ (∥ b)", "relative_intensity": 7, "raman_active": true, "kinetic_energy": "V 43%, Zn 30%, O 27%"}, {"frequency_cm-1": 201, "symmetry": "A′ (⊥ b)", "relative_intensity": 39, "raman_active": true, "kinetic_energy": "O 55%, Zn 31%"}, {"frequency_cm-1": 211, "symmetry": "A′ (⊥ b)", "relative_intensity": 13, "raman_active": true, "kinetic_energy": "O 68%, V 24%"}, {"frequency_cm-1": 213, "symmetry": "A″ (∥ b)", "relative_intensity": 6, "raman_active": true, "kinetic_energy": "O 53%, V 42%"}, {"frequency_cm-1": 232, "symmetry": "A″ (∥ b)", "relative_intensity": 0, "raman_active": true, "kinetic_energy": "O 86%"}, {"frequency_cm-1": 252, "symmetry": "A′ (⊥ b)", "relative_intensity": 3, "raman_active": true, "kinetic_energy": "O 72%, V 19%"}, {"frequency_cm-1": 263, "symmetry": "A′ (⊥ b)", "relative_intensity": 2, "raman_active": true, "kinetic_energy": "O 66%, V 21%"}, {"frequency_cm-1": 284, "symmetry": "A′ (⊥ b)", "relative_intensity": 0, "raman_active": true, "kinetic_energy": "O 55%, V 26%, Zn 20%"}, {"frequency_cm-1": 294, "symmetry": "A″ (∥ b)", "relative_intensity": 8, "raman_active": true, "kinetic_energy": "O 79%, V 21%"}, {"frequency_cm-1": 296, "symmetry": "A″ (∥ b)", "relative_intensity": 0, "raman_active": true, "kinetic_energy": "O 95%"}, {"frequency_cm-1": 303, "symmetry": "A′ (⊥ b)", "relative_intensity": 0, "raman_active": true, "kinetic_energy": "O 88%"}, {"frequency_cm-1": 355, "symmetry": "A′ (⊥ b)", "relative_intensity": 7, "raman_active": true, "kinetic_energy": "O 60%, V 38%"}, {"frequency_cm-1": 366, "symmetry": "A′ (⊥ b)", "relative_intensity": 19, "raman_active": true, "kinetic_energy": "O 63%, V 35%"}, {"frequency_cm-1": 376, "symmetry": "A′ (⊥ b)", "relative_intensity": 2, "raman_active": true, "kinetic_energy": "O 93%"}, {"frequency_cm-1": 413, "symmetry": "A′ (⊥ b)", "relative_intensity": 4, "raman_active": true, "kinetic_energy": "O 57%, V 42%"}, {"frequency_cm-1": 426, "symmetry": "A″ (∥ b)", "relative_intensity": 11, "raman_active": true, "kinetic_energy": "O 92%"}, {"frequency_cm-1": 446, "symmetry": "A′ (⊥ b)", "relative_intensity": 3, "raman_active": true, "kinetic_energy": "O 69%, V 29%"}, {"frequency_cm-1": 459, "symmetry": "A′ (⊥ b)", "relative_intensity": 22, "raman_active": true, "kinetic_energy": "O 67%, V 32%"}, {"frequency_cm-1": 469, "symmetry": "A′ (⊥ b)", "relative_intensity": 0, "raman_active": true, "kinetic_energy": "O 98%"}, {"frequency_cm-1": 486, "symmetry": "A″ (∥ b)", "relative_intensity": 51, "raman_active": true, "kinetic_energy": "O 85%", "motion": "stretches V–O"}, {"frequency_cm-1": 507, "symmetry": "A′ (⊥ b)", "relative_intensity": 1, "raman_active": true, "kinetic_energy": "O 71%, V 29%"}, {"frequency_cm-1": 520, "symmetry": "A′ (⊥ b)", "relative_intensity": 6, "raman_active": true, "kinetic_energy": "O 75%, V 25%"}, {"frequency_cm-1": 603, "symmetry": "A″ (∥ b)", "relative_intensity": 1, "raman_active": true, "kinetic_energy": "O 95%"}, {"frequency_cm-1": 687, "symmetry": "A″ (∥ b)", "relative_intensity": 0, "raman_active": true, "kinetic_energy": "O 98%", "motion": "stretches V–O"}, {"frequency_cm-1": 712, "symmetry": "A′ (⊥ b)", "relative_intensity": 29, "raman_active": true, "kinetic_energy": "O 91%", "motion": "stretches V–O"}, {"frequency_cm-1": 734, "symmetry": "A′ (⊥ b)", "relative_intensity": 3, "raman_active": true, "kinetic_energy": "O 83%, V 16%", "motion": "stretches V–O"}, {"frequency_cm-1": 868, "symmetry": "A′ (⊥ b)", "relative_intensity": 12, "raman_active": true, "kinetic_energy": "O 85%", "motion": "stretches V–O"}, {"frequency_cm-1": 1000, "symmetry": "A′ (⊥ b)", "relative_intensity": 12, "raman_active": true, "kinetic_energy": "O 80%, V 20%", "motion": "stretches V–O"}]}}, "structure": {"cell": {"a": 12.074, "b": 3.658, "c": 6.478, "beta": 106.25}, "sites": [["Zn", "2a", 0, 0, 0], ["V", "2a", 0.101, 0, 0.5708], ["V", "2a", 0.2969, 0, 0.0177], ["V", "2a", 0.4005, 0, 0.5886], ["O", "2a", 0.0706, 0, 0.312], ["O", "2a", 0.1527, 0, 0.9408], ["O", "2a", 0.2511, 0, 0.6509], ["O", "2a", 0.339, 0, 0.3082], ["O", "2a", 0.4421, 0, 0.922], ["O", "2a", 0.566, 0, 0.6085], ["O", "2a", 0.8179, 0, 0.0102], ["O", "2a", 0.9429, 0, 0.6265]], "relaxed_in": "r²SCAN+U (U = 1 eV on V)", "starting_structure": "a calculated one from the Alexandria database"}, "ground_state": {"method": "r²SCAN+U", "program": "dft", "energy_above_hull_meV_per_atom": 62, "magnetic_order": "ferromagnetic", "kind_of_order_is_decided_in_this_method": false}, "notes_on_the_results": {"notes": ["The mode at 311i cm⁻¹ would give the strongest line if its frequency were real. No line or strength counts as a value, since the structure is unstable.", "The Born charges, as means over directions and each element's atoms, are 2.71 for Zn, 6.16 for V and −2.65 for O. A line's dipole needn't follow from the mean Born charges, since their principal values run from 2.23 to 3.19 for Zn, from 3.29 to 11.03 for V and from −8.67 to −0.74 for O.", "An imaginary frequency means that in r²SCAN+U the crystal would distort along that vibration. Moving the atoms along the vibration at 311i cm⁻¹ would lower the space group to P1.", "The remaining notes are on the crystal's structure and ground state.", "The crystal lies 62 meV per atom above another structure of this formula, a measured one (COD 1525827) in space group Iba2.", "The magnetic order is undecided, since the lowest states are too close to rank with confidence."]}, "run_times": {"this_property": ["r²SCAN+U finite-difference Γ-point phonons with their ground state (12 atoms, 160 k-points, spin-polarised): 13 min on 16 vCPUs (Intel Xeon).", "r²SCAN+U single point with Berry-phase polarisation, 49 runs (12 atoms, 600 k-points, spin-polarised): 38 s to 2.1 min each on 16 vCPUs (Intel Xeon), summing to 58 min.", "HSE06 single point (12 atoms, 72 k-points, spin-polarised): 3.5 min on 16 vCPUs (Intel Xeon).", "HSE06 DFPT permittivity and Born charges with their ground state (12 atoms, 72 k-points, further k-points of its own for the field's response, spin-polarised): 9.1 min on 32 vCPUs (Intel Xeon).", "Together these used 25 vCPU-hours."]}}